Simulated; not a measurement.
{"formula": "RbYHgTe3", "space_group": "Cmcm", "property": "refractive index and optical absorption", "method": {"name": "r²SCAN+rVV10 by independent particles, moved to HSE06's gap, without excitons, local fields, phonons or spin–orbit coupling", "program": "dft", "known_error": "In our tests on 54 crystals with direct gaps over 1.2 eV, it missed the refractive index measured below the gap by 3% on average, while Abbe numbers were about a quarter too high, and absorption near the edge was often only half the measured."}, "notes": ["If p, d or f levels of Hg and Te form a band edge, spin–orbit coupling mixes them, which can shrink the spread between polarisations.", "The onsets share the error of HSE06's gap. In our tests on 150 semiconductors to which it gave 1 to 4 eV, HSE06 missed the measured gap by 0.3 eV on average, and was up to about 1 eV too narrow in ionic ones.", "The remaining notes are on the crystal's structure and ground state.", "The gap in r²SCAN+rVV10 is typically 20 to 30% too narrow, by our tests.", "With spin–orbit coupling a gap in r²SCAN+rVV10 is usually too narrow, so it needn't be nearer the real one than the gap without."], "caution": "Some of these results are doubtful; see the notes after them.", "values": {"refractive_index_at_long_wavelengths": 2.7, "electronic_permittivity": 7.31, "refractive_index_at_589_nm": 3.11, "refractive_index_at_589_nm_by_polarisation": {"along a": 3.11, "along b": 2.94, "along c": 3.27}, "birefringence_at_long_wavelengths": 0.24, "birefringence_at_589_nm": 0.333, "abbe_number": null, "onset_of_direct_absorption_at_1_per_μm_eV": 1.88, "onset_above_band_gap_eV": 0.21, "onset_of_direct_absorption_at_10_per_μm_eV": 2.79, "direct_absorption_at_589_nm_per_μm": 4.2, "efficiency_of_an_ideal_solar_cell_0.5_μm_thick_by_direct_absorption_percent": 24.2}, "structure": {"cell": {"a": 4.467, "b": 15.969, "c": 11.723}, "sites": [["Rb", "4c", 0, 0.2461, 0.25], ["Y", "4a", 0, 0, 0], ["Hg", "4c", 0, 0.5431, 0.25], ["Te", "4c", 0, 0.9286, 0.25], ["Te", "8f", 0, 0.3685, 0.5452]], "relaxed_in": "r²SCAN+rVV10", "starting_structure": "a calculated one from the Alexandria database"}, "ground_state": {"method": "r²SCAN+rVV10", "program": "dft", "energy_above_hull_meV_per_atom": 0, "magnetic_order": "none"}, "notes_on_the_results": {"notes": ["Every transition is moved up by 0.41 eV, which makes the least direct gap 1.67 eV, as in HSE06. That is also its band gap.", "The transition across r²SCAN+rVV10's least direct gap, at Γ, is allowed: its Kane energy 2|p|²/m is 1.10 eV, as a mean over polarisations (3.3 along a, 0.00 along b and 0.00 along c).", "Some polarisation reaches 1 per μm at 1.70 eV, and at 2.00 eV all of them do, a spread of 0.30 eV. By axis, it is first reached at 1.70 eV along a, 2.00 eV along b and 1.90 eV along c.", "Up to 9 eV, the mean ε₂, smoothed by 0.1 eV, has peaks of 12 at 3.6 eV, 8.5 at 5.0 eV and 8.7 at 6.3 eV.", "Light of 589 nm lies above the direct gap, so the index there is the real part of a complex one, which we haven't tested and which can change fast with the wavelength. The mean index rises by 0.1646 from 656 to 486 nm, for an Abbe number of 12.8, which doesn't count, since the crystal absorbs at or near those wavelengths.", "Sunlight (AM1.5G) offers 23.5 mA/cm² above the band gap of 1.67 eV, of which a film 500 nm thick on a mirror, with no reflection at its front, absorbs 19.3. With only the radiative loss of a perfect absorber with that gap, a film's efficiency would be 24.2%.", "Spin–orbit coupling, which is left out, narrows the least direct gap by 0.25 eV, and may move the onsets by as much. The absorption at 589 nm could then be much stronger."]}, "run_times": {"this_property": ["HSE06 single point (12 atoms, 48 k-points): 31 s on 32 vCPUs (Intel Xeon).", "r²SCAN+rVV10 single point with independent-particle optics (12 atoms, 40 k-points, 20-point k-mesh for the optics, 170 bands, k·p interpolation between the k-points): 2.3 min on 4 vCPUs (Intel Xeon).", "r²SCAN+rVV10 single point with independent-particle optics (12 atoms, 40 k-points, 1 k-point for the optics, 31 empty bands): 51 s on 4 vCPUs (Intel Xeon).", "Together these used 29 vCPU-minutes."]}}